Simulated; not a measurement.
{"formula": "Ca3Pd", "space_group": "Pnma", "property": "shifts of the vibrations at Γ with pressure", "method": {"name": "harmonic modes at Γ, from force constants by perturbation theory in r²SCAN, in cells with 2% less and more volume, with the shape and atoms relaxed", "program": "The DFT code, with our own scripts for the modes and their slopes", "known_error": "In our only test on a metal, Sb, the slope was nearly twice the measured one, while in 14 insulators without moments, half of 62 measured slopes, all under 10 cm⁻¹ per GPa, were met within 0.4."}, "notes": ["A Grüneisen parameter is −d ln ν/d ln V, and a slope is that times the frequency over the bulk modulus, both at zero pressure and 0 K.", "Under 50 cm⁻¹ neither a Grüneisen parameter nor a slope counts as a value, since a small error in the forces can change them much.", "In our tests, two codes' Grüneisen parameters differed by up to 0.15 for lines above 170 cm⁻¹, and mostly by up to 0.4 for those from 90 to 150, and none under 90 was compared. For a line near 90 cm⁻¹ that pressure softens fast, they were −5.9 and −4.4.", "In our tests on 20 non-magnetic metals in r²SCAN, 1.5 times the k-points along each axis changed the highest line's Grüneisen parameter by 3% or less in 18, and by 10 and 14% in the other two.", "The k-points can move a metal's low modes far: in our tests a denser mesh raised one by half in one metal, and made a large imaginary one real in another."], "caution": "Some of these results are doubtful; see the notes after them.", "structure": {"cell": {"a": 7.716, "b": 9.801, "c": 6.662}, "sites": [["Ca", "4c", 0.0426, 0.25, 0.1456], ["Ca", "8d", 0.1698, 0.0676, 0.6654], ["Pd", "4c", 0.3775, 0.25, 0.9532]], "relaxed_in": "r²SCAN", "starting_structure": "a calculated one from the Materials Project"}, "values": {"highest_mode_slope_cm-1_per_GPa": 10.0, "highest_mode_gruneisen_parameter": 1.32, "least_gruneisen_parameter_of_modes_from_50_cm-1": -0.1, "modes": [{"frequency_cm-1": 35, "symmetry": "Au", "allowed_in": "neither Raman nor infrared", "gruneisen_parameter": null, "slope_cm-1_per_GPa": null, "kinetic_energy_and_motion": "Pd 81%, Ca 19%"}, {"frequency_cm-1": 43, "symmetry": "B1g", "allowed_in": "Raman", "gruneisen_parameter": null, "slope_cm-1_per_GPa": null, "kinetic_energy_and_motion": "Pd 83%, Ca 17%"}, {"frequency_cm-1": 53, "symmetry": "B3g", "allowed_in": "Raman", "gruneisen_parameter": 2.9, "slope_cm-1_per_GPa": 5.5, "kinetic_energy_and_motion": "Pd 89%"}, {"frequency_cm-1": 57, "symmetry": "B2g", "allowed_in": "Raman", "gruneisen_parameter": 0.9, "slope_cm-1_per_GPa": 1.9, "kinetic_energy_and_motion": "Pd 89%"}, {"frequency_cm-1": 69, "symmetry": "Ag", "allowed_in": "Raman", "gruneisen_parameter": 1.0, "slope_cm-1_per_GPa": 2.4, "kinetic_energy_and_motion": "Pd 78%, Ca 22%"}, {"frequency_cm-1": 71, "symmetry": "B2u", "allowed_in": "infrared", "gruneisen_parameter": 2.9, "slope_cm-1_per_GPa": 7.4, "kinetic_energy_and_motion": "Ca 54%, Pd 46%"}, {"frequency_cm-1": 75, "symmetry": "Ag", "allowed_in": "Raman", "gruneisen_parameter": 0.3, "slope_cm-1_per_GPa": 0.8, "kinetic_energy_and_motion": "Pd 96%"}, {"frequency_cm-1": 76, "symmetry": "B3u", "allowed_in": "infrared", "gruneisen_parameter": 0.6, "slope_cm-1_per_GPa": 1.6, "kinetic_energy_and_motion": "Pd 98%"}, {"frequency_cm-1": 78, "symmetry": "B1u", "allowed_in": "infrared", "gruneisen_parameter": -0.1, "slope_cm-1_per_GPa": -0.3, "kinetic_energy_and_motion": "Pd 56%, Ca 44%"}, {"frequency_cm-1": 81, "symmetry": "B1g", "allowed_in": "Raman", "gruneisen_parameter": 0.4, "slope_cm-1_per_GPa": 1.2, "kinetic_energy_and_motion": "Ca 99%"}, {"frequency_cm-1": 86, "symmetry": "B2g", "allowed_in": "Raman", "gruneisen_parameter": 0.2, "slope_cm-1_per_GPa": 0.8, "kinetic_energy_and_motion": "Ca 54%, Pd 46%"}, {"frequency_cm-1": 94, "symmetry": "B3g", "allowed_in": "Raman", "gruneisen_parameter": 0.0, "slope_cm-1_per_GPa": 0.1, "kinetic_energy_and_motion": "Ca 93%"}, {"frequency_cm-1": 95, "symmetry": "Au", "allowed_in": "neither Raman nor infrared", "gruneisen_parameter": 1.3, "slope_cm-1_per_GPa": 4.3, "kinetic_energy_and_motion": "Ca 83%, Pd 17%"}, {"frequency_cm-1": 95, "symmetry": "Ag", "allowed_in": "Raman", "gruneisen_parameter": 1.2, "slope_cm-1_per_GPa": 4.1, "kinetic_energy_and_motion": "Ca 95%"}, {"frequency_cm-1": 100, "symmetry": "B1u", "allowed_in": "infrared", "gruneisen_parameter": 0.9, "slope_cm-1_per_GPa": 3.3, "kinetic_energy_and_motion": "Pd 78%, Ca 22%"}, {"frequency_cm-1": 103, "symmetry": "B2u", "allowed_in": "infrared", "gruneisen_parameter": 1.4, "slope_cm-1_per_GPa": 5.1, "kinetic_energy_and_motion": "Ca 93%"}, {"frequency_cm-1": 106, "symmetry": "B2g", "allowed_in": "Raman", "gruneisen_parameter": 0.7, "slope_cm-1_per_GPa": 2.5, "kinetic_energy_and_motion": "Pd 52%, Ca 48%"}, {"frequency_cm-1": 109, "symmetry": "B3u", "allowed_in": "infrared", "gruneisen_parameter": 1.1, "slope_cm-1_per_GPa": 4.1, "kinetic_energy_and_motion": "Ca 77%, Pd 23%"}, {"frequency_cm-1": 112, "symmetry": "Au", "allowed_in": "neither Raman nor infrared", "gruneisen_parameter": 1.0, "slope_cm-1_per_GPa": 4.0, "kinetic_energy_and_motion": "Ca 100%"}, {"frequency_cm-1": 113, "symmetry": "B1g", "allowed_in": "Raman", "gruneisen_parameter": 1.0, "slope_cm-1_per_GPa": 4.0, "kinetic_energy_and_motion": "Ca 87%"}, {"frequency_cm-1": 113, "symmetry": "Ag", "allowed_in": "Raman", "gruneisen_parameter": 0.6, "slope_cm-1_per_GPa": 2.3, "kinetic_energy_and_motion": "Ca 92%"}, {"frequency_cm-1": 118, "symmetry": "B3g", "allowed_in": "Raman", "gruneisen_parameter": 1.3, "slope_cm-1_per_GPa": 5.5, "kinetic_energy_and_motion": "Ca 97%"}, {"frequency_cm-1": 130, "symmetry": "B3u", "allowed_in": "infrared", "gruneisen_parameter": 1.2, "slope_cm-1_per_GPa": 5.8, "kinetic_energy_and_motion": "Ca 75%, Pd 25%"}, {"frequency_cm-1": 135, "symmetry": "B1u", "allowed_in": "infrared", "gruneisen_parameter": 0.7, "slope_cm-1_per_GPa": 3.5, "kinetic_energy_and_motion": "Ca 89%"}, {"frequency_cm-1": 141, "symmetry": "Ag", "allowed_in": "Raman", "gruneisen_parameter": 1.4, "slope_cm-1_per_GPa": 6.8, "kinetic_energy_and_motion": "Ca 100%"}, {"frequency_cm-1": 142, "symmetry": "B2g", "allowed_in": "Raman", "gruneisen_parameter": 0.8, "slope_cm-1_per_GPa": 4.0, "kinetic_energy_and_motion": "Ca 96%"}, {"frequency_cm-1": 142, "symmetry": "Au", "allowed_in": "neither Raman nor infrared", "gruneisen_parameter": 1.0, "slope_cm-1_per_GPa": 5.1, "kinetic_energy_and_motion": "Ca 99%"}, {"frequency_cm-1": 145, "symmetry": "B3u", "allowed_in": "infrared", "gruneisen_parameter": 1.2, "slope_cm-1_per_GPa": 6.3, "kinetic_energy_and_motion": "Ca 97%"}, {"frequency_cm-1": 149, "symmetry": "B1g", "allowed_in": "Raman", "gruneisen_parameter": 1.2, "slope_cm-1_per_GPa": 6.2, "kinetic_energy_and_motion": "Ca 99%"}, {"frequency_cm-1": 151, "symmetry": "B1g", "allowed_in": "Raman", "gruneisen_parameter": 1.1, "slope_cm-1_per_GPa": 6.0, "kinetic_energy_and_motion": "Ca 97%"}, {"frequency_cm-1": 155, "symmetry": "B2g", "allowed_in": "Raman", "gruneisen_parameter": 1.0, "slope_cm-1_per_GPa": 5.7, "kinetic_energy_and_motion": "Ca 95%"}, {"frequency_cm-1": 156, "symmetry": "B1u", "allowed_in": "infrared", "gruneisen_parameter": 1.1, "slope_cm-1_per_GPa": 6.0, "kinetic_energy_and_motion": "Ca 97%"}, {"frequency_cm-1": 158, "symmetry": "B2u", "allowed_in": "infrared", "gruneisen_parameter": 1.4, "slope_cm-1_per_GPa": 8.1, "kinetic_energy_and_motion": "Ca 100%"}, {"frequency_cm-1": 159, "symmetry": "B3g", "allowed_in": "Raman", "gruneisen_parameter": 1.4, "slope_cm-1_per_GPa": 8.2, "kinetic_energy_and_motion": "Ca 100%"}, {"frequency_cm-1": 159, "symmetry": "Au", "allowed_in": "neither Raman nor infrared", "gruneisen_parameter": 0.9, "slope_cm-1_per_GPa": 5.3, "kinetic_energy_and_motion": "Ca 99%"}, {"frequency_cm-1": 167, "symmetry": "Ag", "allowed_in": "Raman", "gruneisen_parameter": 1.1, "slope_cm-1_per_GPa": 6.9, "kinetic_energy_and_motion": "Ca 88%"}, {"frequency_cm-1": 173, "symmetry": "B3u", "allowed_in": "infrared", "gruneisen_parameter": 1.12, "slope_cm-1_per_GPa": 6.9, "kinetic_energy_and_motion": "Ca 98%"}, {"frequency_cm-1": 173, "symmetry": "B1u", "allowed_in": "infrared", "gruneisen_parameter": 1.07, "slope_cm-1_per_GPa": 6.7, "kinetic_energy_and_motion": "Ca 94%"}, {"frequency_cm-1": 176, "symmetry": "B2u", "allowed_in": "infrared", "gruneisen_parameter": 1.41, "slope_cm-1_per_GPa": 8.9, "kinetic_energy_and_motion": "Ca 100%"}, {"frequency_cm-1": 177, "symmetry": "B3g", "allowed_in": "Raman", "gruneisen_parameter": 1.41, "slope_cm-1_per_GPa": 9.0, "kinetic_energy_and_motion": "Ca 100%"}, {"frequency_cm-1": 183, "symmetry": "Ag", "allowed_in": "Raman", "gruneisen_parameter": 1.24, "slope_cm-1_per_GPa": 8.2, "kinetic_energy_and_motion": "Ca 99%"}, {"frequency_cm-1": 184, "symmetry": "B2g", "allowed_in": "Raman", "gruneisen_parameter": 1.33, "slope_cm-1_per_GPa": 8.8, "kinetic_energy_and_motion": "Ca 96%"}, {"frequency_cm-1": 186, "symmetry": "B3u", "allowed_in": "infrared", "gruneisen_parameter": 1.49, "slope_cm-1_per_GPa": 10.0, "kinetic_energy_and_motion": "Ca 98%"}, {"frequency_cm-1": 195, "symmetry": "B1u", "allowed_in": "infrared", "gruneisen_parameter": 0.95, "slope_cm-1_per_GPa": 6.7, "kinetic_energy_and_motion": "Ca 100%"}, {"frequency_cm-1": 209, "symmetry": "B2g", "allowed_in": "Raman", "gruneisen_parameter": 1.32, "slope_cm-1_per_GPa": 10.0, "kinetic_energy_and_motion": "Ca 100%"}], "bulk_modulus_GPa": 28, "percent_change_of_axes_for_1_percent_of_volume": {"a": 0.13, "b": 0.48, "c": 0.39}}, "ground_state": {"method": "r²SCAN", "program": "dft", "energy_above_hull_meV_per_atom": 0, "magnetic_order": "none"}, "notes_on_the_results": {"notes": ["If it's really a metal, free electrons largely hide the infrared lines.", "A separate calculation of its harmonic spectrum, by frozen waves, found no imaginary mode at its own wavevectors."]}, "run_times": {"this_property": ["r²SCAN relaxation in a fixed cell, 6 runs (16 atoms, 180 k-points): from 11 s (1 step) to 57 s (3 steps) on 16 vCPUs, summing to 2.7 min.", "r²SCAN DFPT Γ-point phonons with their ground state, 3 runs (16 atoms, 180 k-points): 22 to 28 min each on 16 vCPUs (AMD EPYC), summing to 71 min.", "Together these used 20 vCPU-hours."]}}